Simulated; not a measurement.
{"formula": "YAu2Bi", "space_group": "Fm-3m", "property": "Bader charges", "method": {"name": "r²SCAN, with Bader's analysis of the density", "program": "our DFT code", "known_error": "In our tests on over 100 crystals, our DFT code's and VASP's mean charges of an element differed by 0.01 e in the median, and by about 0.3 e at most, in perchlorates, where our DFT code's match a calculation with all the electrons."}, "notes": ["A Bader charge is not an oxidation state: in a salt it's usually smaller, and in an alloy it also counts how the atoms share the space.", "Our own script averages the atoms' charges, and gives any maximum of the density on a bond between two like atoms of a non-metal or metalloid to those atoms.", "Electrons between the atoms, as in an electride, count as an atom's unless the density has a maximum there.", "The values leave out spin–orbit coupling."], "structure": {"cell": {"a": 7.157}, "sites": [["Y", "4a", 0, 0, 0], ["Au", "8c", 0.25, 0.25, 0.25], ["Bi", "4b", 0.5, 0.5, 0.5]], "relaxed_in": "r²SCAN", "starting_structure": "a calculated one from the Alexandria database"}, "values": {"mean_charges_e": {"Y": 1.81, "Au": -1.0, "Bi": 0.19}, "mean_basin_volumes_Å3": {"Y": 15.4, "Au": 25.7, "Bi": 24.8}}, "ground_state": {"method": "r²SCAN", "program": "our DFT code", "energy_above_hull_meV_per_atom": 102, "magnetic_order": "none"}, "notes_on_the_results": {"notes": ["The remaining notes are on the crystal's structure and ground state.", "Spin–orbit coupling takes the ground state's density of states at the Fermi level from 0.30 to 0.23 per eV per atom."]}, "run_times": {"this_property": ["Our DFT code, r²SCAN single point with Bader charges (4 atoms, 13×13×13 k-mesh): 9 s on 4 vCPUs (AMD EPYC)."]}}